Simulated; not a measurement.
{"material": "amorphous La₀.₆Al₀.₄O₁.₅ on GaAs", "family": "amorphous insulators on silicon, germanium and other cubic channels", "design": {"channel": "GaAs", "host": "La", "guest": "Al", "share": 0.4, "nitrogen": 0}, "what": "one periodic stack of amorphous La₀.₆Al₀.₄O₁.₅ and GaAs(001), with two interfaces", "formula": "Al20Ga48La30As40O87", "method": "A stack is periodic, with two abrupt interfaces on GaAs(001), and has no native oxide, interlayer, hydrogen or fixed charge. Both of the channel's faces end in Ga. The insulator has just enough extra anions to take the electrons of the faces' cut bonds. The insulator was melted and quenched between the faces by the learned potential PET-MAD, with every mass set to 25 u, under restraints that keep the channel whole, its back bonds free of anions, the anions apart and the film unpolarised. Then r²SCAN relaxed it for up to about eight steps at one k-point, with the channel's inner planes held, and lined up the two sides by the potentials at their atoms. The insulator's edges are medians over 6 cells of the glass alone, which PET-MAD quenched and r²SCAN relaxed. They are from PBE0 with 1/ε∞ of exact exchange, in one snapshot of PET-MAD's zero-point and 300 K vibrations. The channel's edges are HSE06's at r²SCAN's lattice, with the valence edge raised as spin–orbit coupling raises r²SCAN's. The code is our DFT code, but for the channel's lattice and spin–orbit shift and the glass's ε∞, which are VASP's.", "check_against_measurements": {"summary": "This method failed its check, against internal photoemission from one group on 12 channels and photoemission from seven groups on silicon. Between channels, a change in the insulator's conduction edge over the channel's valence edge was 0.68 eV off (root mean square), where 0.5 was allowed and predicting no change gives 0.70. A change of insulator was 0.69 eV off for electrons, against 0.64, and 0.87 for holes, against 0.92. Without silica, both were about twice as far off as predicting no change. Against internal photoemission, the conduction edges of insulators other than silica lay 0.5 eV too low on silicon, on average, and 0.5 eV too high on germanium. Barriers for holes were 0.7 eV too high on average, and Al₂O₃'s and HfO₂'s on silicon 0.9 to 2.3 eV too high. Nine of the alloy channels weren't compared, SiGe among them. The channel's gap, which the barrier for electrons subtracts, is unchecked, as are the density, the permittivity and the bonds.", "properties": {}}, "caveats": ["The potential feels no long-range field, and it sets where the ions near the interface end up, and so the interface's dipole. Melting eight pairs again in r²SCAN moved their mean barriers by up to 0.7 eV, and the standard errors leave that out.", "A stack has a gap if r²SCAN gives it over 0.3 eV at its one k-point. The others are averaged in, and the mean is unsound if they are the majority.", "By our own rule, a cell is partly crystallised if its cations' strongest Bragg peak is over half a perfect crystal's. Glassy ones have 0.15 to 0.4 of it, and some lie between.", "The hybrid's gaps of these glasses can miss those of real films by about 2 eV either way. Silica's is 9.9 eV against a measured 8.9 (Afanas'ev and Stesmans, 2000)."], "against_photoemission": "This very pair wasn't compared. In the check's AlLaO₃ on GaAs, the insulator's conduction edge over the channel's valence edge is 0.48 eV above one group's measured value, and the barrier for holes is 0.13 eV below what follows from that group's gap of the insulator. This design may miss by another amount.", "this_stack": {"electron_barrier_ev": 2.249, "hole_barrier_ev": 2.487, "r2scan_gap_at_one_k_point_ev": 1.839}, "mean_of_all_stacks": {"electron_barrier_ev": 2.016, "hole_barrier_ev": 2.72, "percent_with_a_gap": 100.0}, "partly_crystallised": false, "strongest_bragg_peak_of_the_cations": 0.152, "mean_atom_of_the_channel_faces": {"bonds_to_insulator_anions": 2.0, "bonds_to_insulator_cations": 0.062, "bonds_along_the_face": 0.0, "share_with_under_four_bonds": 0.0}, "largest_force_left_ev_angstrom": 0.218, "quench_ps": 14.4, "structure_from_learned_potential": {"lattice_angstrom": [[11.336, 0.0, 0.0], [0.0, 11.336, 0.0], [0.0, 0.0, 32.292]], "sites_fractional": [["Ga", 0.979, 0.9993, 0.4331], ["Ga", 0.2857, 0.2675, 0.4446], ["Ga", 0.0201, 0.5599, 0.4533], ["Ga", 0.2517, 0.7426, 0.4394], ["Ga", 0.5337, 0.019, 0.4334], ["Ga", 0.7424, 0.2461, 0.4414], ["Ga", 0.4855, 0.4864, 0.4403], ["Ga", 0.7802, 0.7784, 0.4341], ["As", 0.1266, 0.3855, 0.4077], ["As", 0.379, 0.1263, 0.3963], ["As", 0.1287, 0.8793, 0.3963], ["As", 0.3796, 0.626, 0.3964], ["As", 0.6287, 0.3805, 0.3965], ["As", 0.8727, 0.1389, 0.3932], ["As", 0.6352, 0.8771, 0.3906], ["As", 0.8865, 0.6277, 0.3971], ["Ga", 0.0095, 0.262, 0.354], ["Ga", 0.2526, 0.003, 0.3517], ["Ga", 0.0054, 0.7539, 0.3511], ["Ga", 0.2466, 0.4978, 0.3542], ["Ga", 0.5036, 0.2527, 0.3518], ["Ga", 0.7554, 0.0062, 0.3486], ["Ga", 0.5028, 0.7514, 0.3505], ["Ga", 0.7537, 0.502, 0.3522], ["As", 0.125, 0.125, 0.3072], ["As", 0.375, 0.375, 0.3072], ["As", 0.125, 0.625, 0.3072], ["As", 0.375, 0.875, 0.3072], ["As", 0.625, 0.125, 0.3072], ["As", 0.875, 0.375, 0.3072], ["As", 0.625, 0.625, 0.3072], ["As", 0.875, 0.875, 0.3072], ["Ga", 0.0, 0.0, 0.2633], ["Ga", 0.25, 0.25, 0.2633], ["Ga", 0.0, 0.5, 0.2633], ["Ga", 0.25, 0.75, 0.2633], ["Ga", 0.5, 0.0, 0.2633], ["Ga", 0.75, 0.25, 0.2633], ["Ga", 0.5, 0.5, 0.2633], ["Ga", 0.75, 0.75, 0.2633], ["As", 0.125, 0.375, 0.2194], ["As", 0.375, 0.125, 0.2194], ["As", 0.125, 0.875, 0.2194], ["As", 0.375, 0.625, 0.2194], ["As", 0.625, 0.375, 0.2194], ["As", 0.875, 0.125, 0.2194], ["As", 0.625, 0.875, 0.2194], ["As", 0.875, 0.625, 0.2194], ["Ga", 0.0, 0.25, 0.1755], ["Ga", 0.25, 0.0, 0.1755], ["Ga", 0.0, 0.75, 0.1755], ["Ga", 0.25, 0.5, 0.1755], ["Ga", 0.5, 0.25, 0.1755], ["Ga", 0.75, 0.0, 0.1755], ["Ga", 0.5, 0.75, 0.1755], ["Ga", 0.75, 0.5, 0.1755], ["As", 0.125, 0.125, 0.1316], ["As", 0.375, 0.375, 0.1316], ["As", 0.125, 0.625, 0.1316], ["As", 0.375, 0.875, 0.1316], ["As", 0.625, 0.125, 0.1316], ["As", 0.875, 0.375, 0.1316], ["As", 0.625, 0.625, 0.1316], ["As", 0.875, 0.875, 0.1316], ["Ga", 0.0032, 0.9988, 0.0884], ["Ga", 0.2558, 0.2426, 0.0871], ["Ga", 0.9992, 0.5016, 0.0867], ["Ga", 0.2504, 0.7501, 0.0868], ["Ga", 0.4942, 0.0031, 0.0877], ["Ga", 0.75, 0.2525, 0.0884], ["Ga", 0.5027, 0.4967, 0.088], ["Ga", 0.7577, 0.7421, 0.0884], ["As", 0.1219, 0.3637, 0.046], ["As", 0.3774, 0.1214, 0.0374], ["As", 0.126, 0.8798, 0.0405], ["As", 0.3775, 0.6211, 0.0431], ["As", 0.6269, 0.3736, 0.0424], ["As", 0.8819, 0.1312, 0.0462], ["As", 0.6204, 0.8657, 0.0503], ["As", 0.8805, 0.6256, 0.0384], ["Ga", 0.0208, 0.2296, 0.9981], ["Ga", 0.2293, 0.0197, 0.9915], ["Ga", 0.977, 0.7854, 0.9947], ["Ga", 0.2604, 0.4663, 0.004], ["Ga", 0.4891, 0.2694, 0.9962], ["Ga", 0.7521, 0.992, 0.0154], ["Ga", 0.5332, 0.7293, 0.0014], ["Ga", 0.7321, 0.5119, 0.9974], ["O", 0.2509, 0.9587, 0.6848], ["O", 0.8797, 0.0646, 0.9115], ["O", 0.3946, 0.7525, 0.7015], ["La", 0.2691, 0.2883, 0.6109], ["La", 0.8894, 0.611, 0.8179], ["O", 0.4693, 0.7913, 0.9545], ["O", 0.248, 0.2309, 0.6835], ["O", 0.633, 0.4698, 0.6627], ["O", 0.4918, 0.5601, 0.8798], ["O", 0.2636, 0.9696, 0.8394], ["La", 0.2624, 0.7286, 0.9608], ["Al", 0.5923, 0.3563, 0.6278], ["O", 0.7345, 0.7219, 0.4869], ["O", 0.2504, 0.1744, 0.4913], ["La", 0.4349, 0.5449, 0.6796], ["La", 0.8585, 0.2495, 0.5633], ["La", 0.2085, 0.6161, 0.7829], ["O", 0.6582, 0.6711, 0.8219], ["La", 0.2649, 0.9124, 0.6116], ["O", 0.4029, 0.9726, 0.5458], ["O", 0.2751, 0.9419, 0.9438], ["O", 0.307, 0.8266, 0.4843], ["O", 0.9621, 0.2907, 0.9496], ["O", 0.2237, 0.8231, 0.7601], ["La", 0.0946, 0.8607, 0.5131], ["La", 0.8519, 0.2832, 0.782], ["Al", 0.7016, 0.5483, 0.6042], ["O", 0.9877, 0.4533, 0.695], ["O", 0.2714, 0.2338, 0.8899], ["O", 0.5209, 0.7506, 0.5397], ["La", 0.4773, 0.9668, 0.9137], ["La", 0.8839, 0.1279, 0.6822], ["La", 0.1477, 0.568, 0.5596], ["O", 0.8771, 0.04, 0.564], ["La", 0.7301, 0.001, 0.51], ["La", 0.7856, 0.5349, 0.7067], ["O", 0.6183, 0.1663, 0.7785], ["La", 0.9856, 0.5087, 0.9302], ["O", 0.7273, 0.6155, 0.5534], ["O", 0.0774, 0.6922, 0.8288], ["O", 0.7317, 0.203, 0.8564], ["Al", 0.9637, 0.4301, 0.6409], ["O", 0.013, 0.4404, 0.7896], ["O", 0.6531, 0.149, 0.5496], ["La", 0.5614, 0.3157, 0.5178], ["O", 0.0445, 0.392, 0.8768], ["O", 0.206, 0.5476, 0.7115], ["La", 0.572, 0.2478, 0.7102], ["O", 0.1395, 0.6621, 0.471], ["O", 0.4813, 0.4439, 0.7354], ["O", 0.0035, 0.1962, 0.7356], ["O", 0.8542, 0.889, 0.9817], ["O", 0.7507, 0.4697, 0.7801], ["O", 0.6648, 0.7052, 0.7313], ["O", 0.2461, 0.408, 0.8088], ["Al", 0.9888, 0.8242, 0.6796], ["O", 0.3358, 0.0932, 0.6191], ["O", 0.0294, 0.0549, 0.4836], ["O", 0.4995, 0.0721, 0.848], ["Al", 0.4359, 0.8607, 0.5107], ["Al", 0.2518, 0.8172, 0.7066], ["O", 0.6389, 0.6306, 0.9763], ["La", 0.8164, 0.9741, 0.8434], ["O", 0.2721, 0.1077, 0.7557], ["Al", 0.1073, 0.151, 0.5153], ["O", 0.4802, 0.8191, 0.8673], ["O", 0.0515, 0.7488, 0.9457], ["O", 0.5019, 0.317, 0.8392], ["Al", 0.8575, 0.8989, 0.5871], ["O", 0.7753, 0.2904, 0.4943], ["Al", 0.3234, 0.102, 0.5353], ["O", 0.3891, 0.6711, 0.8102], ["O", 0.9109, 0.7966, 0.5484], ["O", 0.2898, 0.4636, 0.5763], ["O", 0.7795, 0.4465, 0.9483], ["O", 0.9889, 0.9484, 0.7118], ["O", 0.5561, 0.532, 0.4895], ["O", 0.6119, 0.6684, 0.623], ["Al", 0.0808, 0.5976, 0.6808], ["O", 0.2749, 0.6989, 0.8916], ["O", 0.6201, 0.9102, 0.7755], ["La", 0.5658, 0.8678, 0.6915], ["Al", 0.1031, 0.3721, 0.8271], ["La", 0.4034, 0.8932, 0.8005], ["Al", 0.6967, 0.0399, 0.7588], ["La", 0.6656, 0.677, 0.901], ["O", 0.1792, 0.047, 0.5501], ["O", 0.9475, 0.6801, 0.697], ["O", 0.6524, 0.2194, 0.6401], ["O", 0.3779, 0.3801, 0.9798], ["O", 0.5422, 0.2503, 0.9418], ["O", 0.5443, 0.9237, 0.4802], ["La", 0.5348, 0.0805, 0.6032], ["La", 0.3167, 0.1888, 0.8218], ["O", 0.4657, 0.0691, 0.6985], ["O", 0.4841, 0.8748, 0.6218], ["O", 0.7741, 0.2855, 0.7176], ["O", 0.8361, 0.8038, 0.7981], ["O", 0.1815, 0.7709, 0.566], ["La", 0.0724, 0.1747, 0.8974], ["Al", 0.7947, 0.9619, 0.938], ["O", 0.7119, 0.8802, 0.9032], ["O", 0.8566, 0.6171, 0.8867], ["O", 0.4116, 0.2158, 0.5549], ["O", 0.8751, 0.893, 0.4584], ["Al", 0.5921, 0.1902, 0.8328], ["Al", 0.6184, 0.649, 0.5145], ["La", 0.0747, 0.0164, 0.771], ["O", 0.921, 0.882, 0.6352], ["O", 0.6981, 0.8893, 0.5816], ["Al", 0.3106, 0.0946, 0.7007], ["O", 0.4443, 0.351, 0.6437], ["O", 0.0853, 0.5262, 0.6294], ["O", 0.0472, 0.2695, 0.5402], ["Al", 0.4063, 0.6827, 0.8647], ["O", 0.4042, 0.3625, 0.465], ["O", 0.8388, 0.5092, 0.6254], ["Al", 0.5812, 0.7888, 0.5911], ["La", 0.1246, 0.8391, 0.8734], ["La", 0.402, 0.3774, 0.9062], ["O", 0.6914, 0.0518, 0.9654], ["La", 0.5492, 0.5037, 0.801], ["Al", 0.6938, 0.7692, 0.7804], ["O", 0.122, 0.1261, 0.972], ["O", 0.1403, 0.7571, 0.6725], ["O", 0.6306, 0.1317, 0.4583], ["O", 0.7032, 0.0316, 0.7051], ["O", 0.6381, 0.4147, 0.5808], ["Al", 0.8472, 0.6735, 0.5244], ["La", 0.7527, 0.2429, 0.9291], ["O", 0.012, 0.9823, 0.8434], ["O", 0.9553, 0.28, 0.63], ["La", 0.1439, 0.339, 0.7298], ["O", 0.9516, 0.5733, 0.5062], ["O", 0.0979, 0.2158, 0.8214], ["O", 0.1885, 0.532, 0.959], ["O", 0.8357, 0.0675, 0.7802]]}, "structure_after_r2scan": {"lattice_angstrom": [[11.336, 0.0, 0.0], [0.0, 11.336, 0.0], [0.0, 0.0, 32.292]], "sites_fractional": [["Ga", 0.9789, 0.995, 0.4289], ["Ga", 0.2891, 0.2627, 0.4466], ["Ga", 0.0191, 0.5492, 0.4498], ["Ga", 0.2456, 0.7372, 0.4393], ["Ga", 0.5289, 0.019, 0.4328], ["Ga", 0.7443, 0.2413, 0.4397], ["Ga", 0.4841, 0.4836, 0.4368], ["Ga", 0.7795, 0.7762, 0.4319], ["As", 0.1286, 0.3814, 0.4075], ["As", 0.3758, 0.1253, 0.3956], ["As", 0.1288, 0.8748, 0.3944], ["As", 0.3759, 0.6249, 0.3952], ["As", 0.6298, 0.3776, 0.395], ["As", 0.8715, 0.1365, 0.3907], ["As", 0.6328, 0.877, 0.39], ["As", 0.8849, 0.6247, 0.3951], ["Ga", 0.0103, 0.2619, 0.3537], ["Ga", 0.2515, 0.0013, 0.3513], ["Ga", 0.0041, 0.752, 0.3505], ["Ga", 0.2453, 0.4962, 0.3539], ["Ga", 0.5026, 0.2513, 0.3518], ["Ga", 0.7533, 0.0042, 0.348], ["Ga", 0.501, 0.7499, 0.3505], ["Ga", 0.7527, 0.5011, 0.3515], ["As", 0.125, 0.125, 0.3072], ["As", 0.375, 0.375, 0.3072], ["As", 0.125, 0.625, 0.3072], ["As", 0.375, 0.875, 0.3072], ["As", 0.625, 0.125, 0.3072], ["As", 0.875, 0.375, 0.3072], ["As", 0.625, 0.625, 0.3072], ["As", 0.875, 0.875, 0.3072], ["Ga", 0.0, 0.0, 0.2633], ["Ga", 0.25, 0.25, 0.2633], ["Ga", 0.0, 0.5, 0.2633], ["Ga", 0.25, 0.75, 0.2633], ["Ga", 0.5, 0.0, 0.2633], ["Ga", 0.75, 0.25, 0.2633], ["Ga", 0.5, 0.5, 0.2633], ["Ga", 0.75, 0.75, 0.2633], ["As", 0.125, 0.375, 0.2194], ["As", 0.375, 0.125, 0.2194], ["As", 0.125, 0.875, 0.2194], ["As", 0.375, 0.625, 0.2194], ["As", 0.625, 0.375, 0.2194], ["As", 0.875, 0.125, 0.2194], ["As", 0.625, 0.875, 0.2194], ["As", 0.875, 0.625, 0.2194], ["Ga", 0.0, 0.25, 0.1755], ["Ga", 0.25, 0.0, 0.1755], ["Ga", 0.0, 0.75, 0.1755], ["Ga", 0.25, 0.5, 0.1755], ["Ga", 0.5, 0.25, 0.1755], ["Ga", 0.75, 0.0, 0.1755], ["Ga", 0.5, 0.75, 0.1755], ["Ga", 0.75, 0.5, 0.1755], ["As", 0.125, 0.125, 0.1316], ["As", 0.375, 0.375, 0.1316], ["As", 0.125, 0.625, 0.1316], ["As", 0.375, 0.875, 0.1316], ["As", 0.625, 0.125, 0.1316], ["As", 0.875, 0.375, 0.1316], ["As", 0.625, 0.625, 0.1316], ["As", 0.875, 0.875, 0.1316], ["Ga", 0.0014, 0.9995, 0.089], ["Ga", 0.2544, 0.2429, 0.0866], ["Ga", 0.9963, 0.5036, 0.087], ["Ga", 0.2499, 0.75, 0.0869], ["Ga", 0.4932, 0.003, 0.0873], ["Ga", 0.7473, 0.2548, 0.0888], ["Ga", 0.4999, 0.4984, 0.0879], ["Ga", 0.7537, 0.7447, 0.0881], ["As", 0.1174, 0.3659, 0.0471], ["As", 0.3711, 0.1162, 0.0372], ["As", 0.1182, 0.8737, 0.0419], ["As", 0.3738, 0.6213, 0.0429], ["As", 0.6211, 0.3727, 0.043], ["As", 0.8783, 0.1316, 0.048], ["As", 0.6178, 0.8674, 0.0488], ["As", 0.871, 0.6226, 0.0391], ["Ga", 0.0116, 0.2335, 0.0001], ["Ga", 0.2117, 0.0152, 0.9935], ["Ga", 0.9679, 0.7778, 0.9961], ["Ga", 0.2553, 0.4649, 0.0041], ["Ga", 0.4844, 0.2648, 0.9972], ["Ga", 0.7524, 0.9936, 0.0149], ["Ga", 0.522, 0.7366, 0.9996], ["Ga", 0.718, 0.5139, 0.997], ["O", 0.228, 0.9596, 0.6818], ["O", 0.8832, 0.0627, 0.9095], ["O", 0.3669, 0.7566, 0.7006], ["La", 0.2172, 0.2968, 0.6112], ["La", 0.8625, 0.6048, 0.8166], ["O", 0.4484, 0.7987, 0.9545], ["O", 0.2359, 0.2219, 0.6883], ["O", 0.5875, 0.4598, 0.6702], ["O", 0.4687, 0.5581, 0.8797], ["O", 0.2604, 0.9528, 0.8499], ["La", 0.2493, 0.7222, 0.9611], ["Al", 0.535, 0.3747, 0.6275], ["O", 0.732, 0.7201, 0.4844], ["O", 0.2569, 0.1751, 0.4938], ["La", 0.3961, 0.5436, 0.6884], ["La", 0.87, 0.2275, 0.5596], ["La", 0.1845, 0.6156, 0.7848], ["O", 0.6396, 0.6662, 0.8214], ["La", 0.2594, 0.9106, 0.6083], ["O", 0.3994, 0.9642, 0.5463], ["O", 0.2325, 0.9363, 0.9437], ["O", 0.2998, 0.8212, 0.4834], ["O", 0.9525, 0.2906, 0.9514], ["O", 0.1942, 0.8227, 0.7587], ["La", 0.0814, 0.8652, 0.5118], ["La", 0.8267, 0.2786, 0.7785], ["Al", 0.6898, 0.5439, 0.598], ["O", 0.9628, 0.447, 0.6949], ["O", 0.2724, 0.2177, 0.8914], ["O", 0.5172, 0.747, 0.538], ["La", 0.4104, 0.9693, 0.9046], ["La", 0.8698, 0.113, 0.6836], ["La", 0.1147, 0.5767, 0.5584], ["O", 0.894, 0.008, 0.5528], ["La", 0.7262, 0.9896, 0.5063], ["La", 0.7539, 0.5321, 0.7038], ["O", 0.6039, 0.1652, 0.7769], ["La", 0.9693, 0.5069, 0.93], ["O", 0.7223, 0.5962, 0.547], ["O", 0.0531, 0.6822, 0.8308], ["O", 0.7132, 0.1898, 0.8554], ["Al", 0.9403, 0.418, 0.6414], ["O", 0.9856, 0.4296, 0.7909], ["O", 0.6781, 0.141, 0.5508], ["La", 0.5707, 0.3177, 0.5158], ["O", 0.0356, 0.3854, 0.8787], ["O", 0.1768, 0.5454, 0.7125], ["La", 0.5462, 0.2496, 0.7097], ["O", 0.1286, 0.6587, 0.4683], ["O", 0.438, 0.4258, 0.7421], ["O", 0.9885, 0.189, 0.7351], ["O", 0.858, 0.8931, 0.9827], ["O", 0.7238, 0.4626, 0.7766], ["O", 0.6346, 0.6975, 0.7316], ["O", 0.2209, 0.4052, 0.8078], ["Al", 0.9664, 0.8174, 0.6766], ["O", 0.3069, 0.1117, 0.5999], ["O", 0.0346, 0.0599, 0.4762], ["O", 0.4751, 0.0707, 0.8424], ["Al", 0.4283, 0.8571, 0.5097], ["Al", 0.2236, 0.8182, 0.705], ["O", 0.6273, 0.6344, 0.9754], ["La", 0.7996, 0.9739, 0.8417], ["O", 0.2617, 0.0794, 0.7608], ["Al", 0.1135, 0.1409, 0.5116], ["O", 0.4742, 0.814, 0.8656], ["O", 0.0333, 0.73, 0.9469], ["O", 0.488, 0.3143, 0.8397], ["Al", 0.8551, 0.8808, 0.5821], ["O", 0.782, 0.2867, 0.4919], ["Al", 0.3224, 0.1011, 0.5421], ["O", 0.3673, 0.6708, 0.809], ["O", 0.9122, 0.7654, 0.5485], ["O", 0.2364, 0.4436, 0.5665], ["O", 0.7678, 0.4412, 0.9501], ["O", 0.9672, 0.9385, 0.71], ["O", 0.5513, 0.5337, 0.4851], ["O", 0.6204, 0.6683, 0.6198], ["Al", 0.0532, 0.5915, 0.6802], ["O", 0.261, 0.7071, 0.8913], ["O", 0.597, 0.907, 0.7738], ["La", 0.545, 0.8638, 0.691], ["Al", 0.0804, 0.3661, 0.8277], ["La", 0.3799, 0.8964, 0.7976], ["Al", 0.675, 0.0354, 0.756], ["La", 0.647, 0.6828, 0.8997], ["O", 0.1735, 0.0254, 0.5432], ["O", 0.9185, 0.6744, 0.6923], ["O", 0.5852, 0.2326, 0.6389], ["O", 0.3734, 0.3759, 0.9821], ["O", 0.5362, 0.2496, 0.9427], ["O", 0.5355, 0.9192, 0.4781], ["La", 0.5357, 0.0807, 0.5978], ["La", 0.3003, 0.1983, 0.8205], ["O", 0.445, 0.06, 0.7011], ["O", 0.4819, 0.8732, 0.6201], ["O", 0.754, 0.2732, 0.7136], ["O", 0.8133, 0.7995, 0.7958], ["O", 0.1745, 0.7732, 0.5662], ["La", 0.067, 0.1748, 0.9005], ["Al", 0.8001, 0.9608, 0.9374], ["O", 0.7325, 0.8684, 0.9022], ["O", 0.8327, 0.6, 0.8851], ["O", 0.4423, 0.2021, 0.5461], ["O", 0.8779, 0.8886, 0.4563], ["Al", 0.5745, 0.1856, 0.8312], ["Al", 0.6123, 0.648, 0.5112], ["La", 0.0519, 0.0046, 0.7703], ["O", 0.9047, 0.8805, 0.6322], ["O", 0.6963, 0.8827, 0.5753], ["Al", 0.2922, 0.0847, 0.7057], ["O", 0.3855, 0.3891, 0.6397], ["O", 0.0604, 0.5167, 0.629], ["O", 0.0568, 0.2502, 0.5422], ["Al", 0.3895, 0.6837, 0.8632], ["O", 0.4112, 0.357, 0.4616], ["O", 0.8104, 0.4856, 0.6246], ["Al", 0.5783, 0.7871, 0.5892], ["La", 0.0964, 0.8314, 0.8765], ["La", 0.3916, 0.3742, 0.9086], ["O", 0.7007, 0.0551, 0.9648], ["La", 0.527, 0.4987, 0.8021], ["Al", 0.6696, 0.7656, 0.7798], ["O", 0.117, 0.1333, 0.9754], ["O", 0.1162, 0.7503, 0.6716], ["O", 0.6309, 0.1289, 0.4565], ["O", 0.6838, 0.0234, 0.7021], ["O", 0.5959, 0.4269, 0.5816], ["Al", 0.842, 0.6567, 0.5195], ["La", 0.7428, 0.2399, 0.9281], ["O", 0.9963, 0.9662, 0.8389], ["O", 0.9526, 0.2687, 0.6286], ["La", 0.1222, 0.3375, 0.7304], ["O", 0.9438, 0.5542, 0.5014], ["O", 0.0853, 0.2095, 0.8237], ["O", 0.1889, 0.5231, 0.9568], ["O", 0.8167, 0.0606, 0.7758]]}, "definitions": "The barrier for holes is the channel's valence edge less the insulator's, and that for electrons is the insulator's conduction edge less the channel's. By our own rule, the glass's valence edge passes over one filled level for every 20 anions, which in oxides usually puts it 0.2 to 0.7 eV under the highest, and with nitrogen can put it further. Its conduction edge passes over up to as many empty levels that are spread over fewer than ten atoms.", "run_times": ["r²SCAN and HSE06 on the channel's crystal in our DFT code (8 atoms): 46 s on 16 vCPUs (Intel Xeon).", "melt, quench and vibrations of the glass with PET-MAD, 6 runs (100 atoms): 806 to 864 s each on 4 vCPUs (Intel Xeon).", "r²SCAN relaxation of the glass in our DFT code, 6 runs (100 atoms): 93 to 363 s each on 16 vCPUs (AMD EPYC, Intel Xeon).", "levels of the glass in our DFT code, once with HSE06 and twice with dielectric-dependent PBE0, 6 runs (100 atoms): 216 to 385 s each on 16 vCPUs (AMD EPYC).", "melt and quench of the insulator on the channel with PET-MAD, 10 runs (225 atoms): 512 to 1,559 s each on 16 vCPUs (AMD EPYC, Intel Xeon).", "r²SCAN relaxation of the stack in our DFT code, 10 runs (225 atoms): 307 to 963 s each on 16 vCPUs (AMD EPYC, Intel Xeon)."]}